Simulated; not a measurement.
{"formula": "Au3Cd5", "space_group": "I4/mcm", "property": "optical response and colour of a metal", "method": {"name": "r²SCAN", "program": "dft", "known_error": "In our tests on 21 metals, its reflectance near 633 nm missed the measured one by 4 percentage points in the median, but by 19 to 28 in copper, TiN and AuAl₂, and in an earlier test by 38 in VN."}, "notes": ["The spectrum is that of independent particles, without local fields or spin–orbit coupling. The free electrons' damping isn't calculated, but taken as 0.1 eV. The transitions between bands are smeared by 0.1 eV, and their lifetimes, which would smooth peaks and dips, are left out.", "A reflectance is a flat surface's at normal incidence, and the colour is that of its mirror reflection in daylight. They and ε are means over polarisations. The film is free-standing and has that mean ε, and the sunlight is AM1.5G. The sphere is far smaller than the wavelength, and a value for a range is a mean over photon energy.", "r²SCAN puts the filled d bands of Au too high, so any transitions from them begin too low, in a true metal by some tenths of an eV.", "The lowest plasmon is taken as the first energy at which ε₁ rises through zero with an ε₂ under 2, or under 5 if that zero is sharp. The strongest peak of energy loss can lie far higher. Over 8 eV ε₁ often grazes zero, so the plasmon can be many eV wide, and another zero could have counted. Its energy hasn't been tested against measurement."], "values": {"unscreened_plasma_energy_of_free_electrons_eV": 5.27, "polarisation_of_plasmon_and_onset": "none, as they are those of the mean ε", "lowest_plasmon_eV": 8.99, "interband_onset_eV": null, "reflectance_percent": {"450 nm": 80, "550 nm": 81, "633 nm": 82, "650 nm": 82}, "permittivity_at_633_nm": {"ε1": -30, "ε2": 22}, "interband_ε2": {"0.5 eV": 98, "0.75 eV": 83, "1 eV": 73, "1.25 eV": 80, "1.5 eV": 51, "2 eV": 21, "3 eV": 6.3, "5 eV": 2.4}, "plasmonic_quality_−ε1/ε2_at_633_nm": 1.3, "colour_CIELAB": {"L*": 92, "a*": 0, "b*": 1, "C*": 1}, "sunlight_absorbed_by_an_opaque_piece_percent": 20, "daylight_through_a_10_nm_film_percent": 17, "width_of_hyperbolic_range_eV": 0.0, "absorption_of_a_small_sphere_in_water_um2_per_um3": {"400 to 700 nm": 8.6, "700 to 1350 nm": 1.8}, "mean_interband_ε2_from_800_to_2500_nm": 77}, "structure": {"cell": {"a": 10.8, "c": 5.428}, "sites": [["Au", "4a", 0, 0, 0.25], ["Au", "8h", 0.165, 0.665, 0], ["Cd", "4b", 0, 0.5, 0.25], ["Cd", "16k", 0.0797, 0.2247, 0]], "relaxed_in": "r²SCAN", "starting_structure": "a measured one from the Crystallography Open Database"}, "ground_state": {"method": "r²SCAN", "program": "dft", "energy_above_hull_meV_per_atom": 0, "magnetic_order": "none"}, "notes_on_the_results": {"notes": ["The free electrons' plasma energy is 5.27 eV (5.2 across c and 5.3 along c). The mean ε₁ first rises through zero at 7.55 eV, but with an ε₂ of 2.1 that is too damped to count as a plasmon. With such a loss a zero counts only if its width is under a fifth of its energy, and this one's width is more than that energy. The lowest zero that is sharp, or has little loss, is the plasmon at 8.99 eV.", "The mean ε₂ of the transitions between bands is already over 1 at 0.3 eV, the lowest energy that is looked at, so no onset is given. A clear window, in which it stays under 1 just above the plasmon, is looked for only where the plasmon lies under 5 eV.", "Between 0.5 and 5 eV, a small sphere of it in water absorbs with its most prominent peak at 4.45 eV, where its cross-section for each volume is 218 μm² per μm³ and ε is −3.5 + 1.9i for the polarisation that absorbs most. The sphere's plasmon needs ε₁ near −3.5 and a small ε₂.", "From 7.23 eV to 8 eV, the highest that is looked at, ε₁ is negative for one polarisation and positive for another. But to count as hyperbolic it has to be larger in size than ε₂ in both, and no such range is 0.05 eV wide. Within that stretch it comes nearest at 7.76 eV, where ε is 0.14 + 2.1i across c and −0.13 + 2.0i along c."]}, "run_times": {"this_property": ["r²SCAN single point with independent-particle optics (16 atoms, 180 k-points, 90-point k-mesh for the optics, 250 bands, k·p interpolation between the k-points): 3.5 min on 4 vCPUs (AMD EPYC)."]}}